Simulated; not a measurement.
{"formula": "CaMnN2", "space_group": "Pnma", "property": "magnetocrystalline anisotropy and orbital moments", "method": {"name": "r²SCAN with spin–orbit coupling, in the projected form, by second variation, summed by tetrahedra, without the spins' canting", "program": "dft", "known_error": "On 20 ferromagnetic metals in our tests, given their measured structures and orders, it had the measured easy direction for 16 and the anisotropy constant within a factor of two for 10, but another order can reverse its sign. r²SCAN has no unique form for spins that can tilt. On 60 random magnets with small cells, in the DFT code but with smearing, older PAW data and coarser k-meshes, the spin–orbit part in its multicollinear form, which we trust less, differed from the projected form's by a median of 21%, and had the other sign for 6."}, "notes": ["In the calculated order, spins are opposed in all of the Mn–Mn pairs at 2.49 Å and in none at 3.20 Å. The real crystal's pattern can be another.", "The anisotropy is for 0 K, and includes the dipolar energy. We haven't tested the orbital moments against measurements.", "An element's sites are numbered as they come in the structure.", "The remaining notes are on the crystal's structure and ground state.", "r²SCAN can give a metal moments that are too large, or that the real one lacks, and can choose the wrong order."], "caution": "The crystal's structure or ground state is in some doubt; see the notes after the results.", "structure": {"cell": {"a": 5.586, "b": 3.202, "c": 11.373}, "sites": [["Ca", "4c", 0.0604, 0.25, 0.1605], ["Mn", "4c", 0.38, 0.25, 0.9401], ["N", "4c", 0.2133, 0.25, 0.5182], ["N", "4c", 0.2693, 0.25, 0.8025]], "relaxed_in": "r²SCAN", "starting_structure": "a calculated one from the Alexandria database"}, "values": {"anisotropy_constant_MJ_per_m3": 0.16, "anisotropy_energy_meV_per_magnetic_atom": 0.05, "easy_axis": "c", "hard_axis": "a", "direction_is_clear_of_the_k_point_error": true, "orbital_moments_μB": {"spins along c": {"Mn": 0.001, "N2": 0.003}, "spins along b": {"Mn": -0.005, "N2": -0.004}}}, "ground_state": {"method": "r²SCAN", "program": "dft", "energy_above_hull_meV_per_atom": 104, "magnetic_order": "antiferromagnetic"}, "notes_on_the_results": {"notes": ["Spin–orbit coupling is added to the collinear state by second variation. In r²SCAN the spin moments within atomic spheres are Mn ±1.62, N2 ±0.05 μB.", "The easiest direction is c. Spins along b cost 0.050 meV per magnetic atom more, and along a, the hardest, 0.080. The barrier between the first two is K = 0.157 MJ/m³, to within about 0.032 from the k-points and how they are summed.", "In meV per magnetic atom, the energy along b less that along c is made of +0.065 from spin–orbit coupling in second variation with smearing, +0.000 from removing the smearing and −0.015 from the dipolar fields between the atoms (without a sample's shape). Half the change in each element's spin–orbit energy is Ca +0.000, Mn +0.059, N +0.007. That splits what two elements cause together equally between them, and would add up to the first part if second order were exact.", "Orbital moments are means over a site's atoms, projected on orthogonalised (Löwdin) atomic orbitals, in second variation, and positive where parallel to the atom's spin.", "The dipolar part is summed over the spin density of the run without spin–orbit coupling. It leaves out each atom's field on itself, taking an atom to be all the points that lie nearest to it. With touching spheres as the atoms, it would be −0.016 meV per magnetic atom, in place of −0.015.", "In its projected form, r²SCAN sees the spin density only along the direction that is being tested, so a tilt of the spins away from that direction has no exchange field. Symmetry lets the spins cant when they lie along some of these directions. The projected form leaves out the energy of that canting, which can exceed the whole anisotropy, and reverse its sign.", "The finest k-mesh has 5,832 points. The directions' energies are summed on it by tetrahedra, which have no smearing but converge more slowly with the k-mesh. The density, the spin and orbital moments and the elements' shares have a Gaussian smearing of 0.1 eV. The PAW data and the cutoff, of 561 eV, are the defaults of the DFT code.", "The remaining notes are on the crystal's structure and ground state.", "Another structure of this formula, one built by analogy with a form of MgMnN₂, in space group R-3m, lies 86 meV per atom below the crystal.", "Without a U, r²SCAN may turn an insulating nitride with moments into a metal: in our tests HSE06 opened a gap of over 0.3 eV in 12 of 40 such metals."]}, "run_times": {"this_property": ["r²SCAN single point (16 atoms, 216 k-points, spin-polarised): 33 s on 8 vCPUs (Intel Xeon).", "NumPy and SciPy, dipolar sum over the spin density: 6 s on 8 vCPUs (Intel Xeon).", "r²SCAN single point with force-theorem magnetic anisotropy, continued from the converged state, 2 runs (16 atoms, 216 k-points, spin-polarised): 4.9 min (1,728-point k-mesh for the non-self-consistent bands) and 16 min (5,832-point k-mesh for the non-self-consistent bands) on 8 vCPUs (Intel Xeon).", "Together these used 2.9 vCPU-hours."]}}